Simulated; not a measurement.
{"material": "amorphous Mg₀.₈B₀.₂O₁.₁ on GaN", "family": "amorphous insulators on GaN and silicon carbide", "design": {"channel": "GaN", "host": "Mg", "guest": "B", "share": 0.2, "nitrogen": 0}, "what": "one periodic stack of amorphous Mg₀.₈B₀.₂O₁.₁ and GaN(0001), with two interfaces", "formula": "Ga120Mg56B14H18N120O86", "method": "Quenched from the melt with the learned potential PET-MAD, and partly relaxed in r²SCAN with the channel's inner planes held. The barriers use this stack's line-up, HSE06 edges for the channel, and dielectric-dependent PBE0 edges for the vibrating glass. The channel is two mirrored halves, whose backs are capped with hydrogen and face each other across a gap.", "check_against_measurements": {"summary": "Barriers for holes were compared with 18 photoemission values from three groups, mostly of simple oxides on GaN. A change of insulator within one group's values was 0.63 eV off, against 1.03 eV for predicting no change, but among the metal oxides alone it was hardly better than predicting no change. Barriers for electrons failed the same check (1.6 eV off, no better than no change), and oxynitrides, the interface's own dipole and the other properties are unchecked.", "properties": {"barrier for holes": {"bar": "missed, with an error in a change of 0.63 eV, where 0.5 was allowed and predicting no change gives 1.03", "least_change_taken_as_resolved": "0.65 eV"}}, "failed": {"barrier for electrons": "an error in a change of 1.63 eV, against a bar of 0.50 and 1.60 for predicting no change"}}, "known_limit": "Against 12 measured cases on GaN and SiC, ten of this method's conduction edges were within about 0.8 eV, as often high as low. MgO's was about 3 eV too low, and that of an oxide of Al and Ti 1.5 eV too high. So a change in the barrier for electrons between insulators was no better than predicting none.", "caveats": ["By our own rule, a cell is partly crystallised if its cations' strongest Bragg peak is over half a perfect crystal's. Glassy ones have 0.15 to 0.4 of it, and some lie between.", "The hybrid's gaps of these glasses can miss those of real films by about 2 eV either way. Silica's is 9.9 eV against a measured 8.9 (Afanas'ev and Stesmans, 2000), and MgO's barriers on GaN are 2.3 eV for holes and 0.1 for electrons, against a measured 1.2 and 2.8 (Supardan and colleagues, 2019)."], "why_null": "On GaN, this method put the conduction edge about 3 eV too low for MgO, and 1.5 eV too high for an oxide of Al and Ti, so it gives no barrier for electrons for insulators like those.", "against_photoemission": "This very pair wasn't compared. In the check's MgO on GaN, the insulator's conduction edge over the channel's valence edge is 2.91 eV below one group's measured value, and the barrier for holes is 1.12 eV above one group's measured value. This design may miss by another amount.", "quench_ps": 13.8, "partly_crystallised": false, "strongest_bragg_peak_of_the_cations": 0.286, "barriers_ev": {"electrons": null, "holes": 1.542}, "r2scan_gap_at_one_k_point_ev": 2.025, "largest_force_left_ev_angstrom": 0.095, "structure_from_learned_potential": {"lattice_angstrom": [[9.567, 5.524, 0.0], [-9.567, 5.524, 0.0], [0.0, 0.0, 47.99]], "sites_fractional": [["Ga", 0.0002, 0.5039, 0.5845], ["Ga", 0.1779, 0.8397, 0.5834], ["Ga", 0.0021, 0.0013, 0.5874], ["Ga", 0.1675, 0.3326, 0.5855], ["Ga", 0.3332, 0.6635, 0.5865], ["Ga", 0.3384, 0.1732, 0.5839], ["Ga", 0.4975, 0.4947, 0.5814], ["Ga", 0.6681, 0.8288, 0.585], ["Ga", 0.5021, 0.0029, 0.582], ["Ga", 0.6679, 0.3326, 0.586], ["Ga", 0.8323, 0.6676, 0.5842], ["Ga", 0.8339, 0.1672, 0.5861], ["N", 0.1693, 0.6684, 0.5713], ["N", 0.337, 0.0075, 0.5699], ["N", 0.1656, 0.1638, 0.5718], ["N", 0.3314, 0.4986, 0.5706], ["N", 0.502, 0.832, 0.5724], ["N", 0.505, 0.3327, 0.5699], ["N", 0.6655, 0.6645, 0.5705], ["N", 0.8351, 0.9991, 0.573], ["N", 0.6709, 0.1681, 0.571], ["N", 0.8333, 0.5024, 0.5715], ["N", 0.004, 0.8356, 0.5735], ["N", 0.9993, 0.3346, 0.572], ["Ga", 0.1671, 0.6663, 0.5307], ["Ga", 0.3337, 0.0015, 0.5298], ["Ga", 0.1662, 0.1661, 0.531], ["Ga", 0.3321, 0.4998, 0.5304], ["Ga", 0.4999, 0.8322, 0.531], ["Ga", 0.501, 0.3326, 0.5299], ["Ga", 0.6666, 0.6666, 0.53], ["Ga", 0.834, 0.0004, 0.5314], ["Ga", 0.6681, 0.1677, 0.5306], ["Ga", 0.833, 0.4998, 0.5308], ["Ga", 0.0007, 0.8343, 0.5312], ["Ga", 0.9999, 0.3334, 0.5311], ["N", 0.0, 0.5, 0.5172], ["N", 0.1667, 0.8333, 0.5172], ["N", 0.0, 0.0, 0.5172], ["N", 0.1667, 0.3333, 0.5172], ["N", 0.3333, 0.6667, 0.5172], ["N", 0.3333, 0.1667, 0.5172], ["N", 0.5, 0.5, 0.5172], ["N", 0.6667, 0.8333, 0.5172], ["N", 0.5, 0.0, 0.5172], ["N", 0.6667, 0.3333, 0.5172], ["N", 0.8333, 0.6667, 0.5172], ["N", 0.8333, 0.1667, 0.5172], ["Ga", 0.0, 0.5, 0.4764], ["Ga", 0.1667, 0.8333, 0.4764], ["Ga", 0.0, 0.0, 0.4764], ["Ga", 0.1667, 0.3333, 0.4764], ["Ga", 0.3333, 0.6667, 0.4764], ["Ga", 0.3333, 0.1667, 0.4764], ["Ga", 0.5, 0.5, 0.4764], ["Ga", 0.6667, 0.8333, 0.4764], ["Ga", 0.5, 0.0, 0.4764], ["Ga", 0.6667, 0.3333, 0.4764], ["Ga", 0.8333, 0.6667, 0.4764], ["Ga", 0.8333, 0.1667, 0.4764], ["N", 0.1667, 0.6667, 0.4631], ["N", 0.3333, 1.0, 0.4631], ["N", 0.1667, 0.1667, 0.4631], ["N", 0.3333, 0.5, 0.4631], ["N", 0.5, 0.8333, 0.4631], ["N", 0.5, 0.3333, 0.4631], ["N", 0.6667, 0.6667, 0.4631], ["N", 0.8333, 1.0, 0.4631], ["N", 0.6667, 0.1667, 0.4631], ["N", 0.8333, 0.5, 0.4631], ["N", 0.0, 0.8333, 0.4631], ["N", 1.0, 0.3333, 0.4631], ["Ga", 0.1667, 0.6667, 0.4223], ["Ga", 0.3333, 1.0, 0.4223], ["Ga", 0.1667, 0.1667, 0.4223], ["Ga", 0.3333, 0.5, 0.4223], ["Ga", 0.5, 0.8333, 0.4223], ["Ga", 0.5, 0.3333, 0.4223], ["Ga", 0.6667, 0.6667, 0.4223], ["Ga", 0.8333, 1.0, 0.4223], ["Ga", 0.6667, 0.1667, 0.4223], ["Ga", 0.8333, 0.5, 0.4223], ["Ga", 0.0, 0.8333, 0.4223], ["Ga", 1.0, 0.3333, 0.4223], ["N", 0.0, 0.5, 0.409], ["N", 0.1667, 0.8333, 0.409], ["N", 0.0, 0.0, 0.409], ["N", 0.1667, 0.3333, 0.409], ["N", 0.3333, 0.6667, 0.409], ["N", 0.3333, 0.1667, 0.409], ["N", 0.5, 0.5, 0.409], ["N", 0.6667, 0.8333, 0.409], ["N", 0.5, 0.0, 0.409], ["N", 0.6667, 0.3333, 0.409], ["N", 0.8333, 0.6667, 0.409], ["N", 0.8333, 0.1667, 0.409], ["Ga", 0.0, 0.5, 0.3682], ["Ga", 0.1667, 0.8333, 0.3682], ["Ga", 0.0, 0.0, 0.3682], ["Ga", 0.1667, 0.3333, 0.3682], ["Ga", 0.3333, 0.6667, 0.3682], ["Ga", 0.3333, 0.1667, 0.3682], ["Ga", 0.5, 0.5, 0.3682], ["Ga", 0.6667, 0.8333, 0.3682], ["Ga", 0.5, 0.0, 0.3682], ["Ga", 0.6667, 0.3333, 0.3682], ["Ga", 0.8333, 0.6667, 0.3682], ["Ga", 0.8333, 0.1667, 0.3682], ["N", 0.1667, 0.6667, 0.3548], ["N", 0.3333, 1.0, 0.3548], ["N", 0.1667, 0.1667, 0.3548], ["N", 0.3333, 0.5, 0.3548], ["N", 0.5, 0.8333, 0.3548], ["N", 0.5, 0.3333, 0.3548], ["N", 0.6667, 0.6667, 0.3548], ["N", 0.8333, 1.0, 0.3548], ["N", 0.6667, 0.1667, 0.3548], ["N", 0.8333, 0.5, 0.3548], ["N", 0.0, 0.8333, 0.3548], ["N", 1.0, 0.3333, 0.3548], ["H", 0.3333, 1.0, 0.3336], ["H", 0.1667, 0.1667, 0.3336], ["H", 0.3333, 0.5, 0.3336], ["H", 0.5, 0.8333, 0.3336], ["H", 0.6667, 0.6667, 0.3336], ["H", 0.6667, 0.1667, 0.3336], ["H", 0.8333, 0.5, 0.3336], ["H", 0.0, 0.8333, 0.3336], ["H", 1.0, 0.3333, 0.3336], ["Ga", 0.0032, 0.5053, 0.002], ["Ga", 0.1774, 0.8399, 0.9989], ["Ga", 0.0051, 0.0038, 0.0013], ["Ga", 0.1749, 0.3385, 0.0014], ["Ga", 0.3414, 0.6736, 0.9987], ["Ga", 0.341, 0.1744, 0.9997], ["Ga", 0.5058, 0.5048, 0.0003], ["Ga", 0.6762, 0.8358, 0.0009], ["Ga", 0.5069, 0.0066, 0.9996], ["Ga", 0.6716, 0.3387, 0.0008], ["Ga", 0.8421, 0.6677, 0.0034], ["Ga", 0.8392, 0.1712, 0.9993], ["N", 0.1739, 0.6715, 0.0128], ["N", 0.3404, 0.0061, 0.0131], ["N", 0.1725, 0.1701, 0.014], ["N", 0.3402, 0.5082, 0.0135], ["N", 0.5073, 0.8383, 0.0126], ["N", 0.5046, 0.3386, 0.0141], ["N", 0.675, 0.6693, 0.014], ["N", 0.8388, 0.0055, 0.0137], ["N", 0.6731, 0.1706, 0.0133], ["N", 0.838, 0.5015, 0.0153], ["N", 0.0087, 0.8371, 0.0136], ["N", 0.0051, 0.3383, 0.0129], ["Ga", 0.1684, 0.6679, 0.0538], ["Ga", 0.3343, 0.001, 0.0538], ["Ga", 0.1679, 0.1671, 0.0543], ["Ga", 0.3345, 0.5016, 0.0541], ["Ga", 0.5006, 0.834, 0.0537], ["Ga", 0.5003, 0.3338, 0.0542], ["Ga", 0.6671, 0.6667, 0.0546], ["Ga", 0.8339, 0.001, 0.0543], ["Ga", 0.6674, 0.1669, 0.0539], ["Ga", 0.8334, 0.4994, 0.0553], ["Ga", 0.002, 0.8343, 0.0543], ["Ga", 0.0002, 0.3334, 0.0541], ["N", 0.0, 0.5, 0.0675], ["N", 0.1667, 0.8333, 0.0675], ["N", 0.0, 0.0, 0.0675], ["N", 0.1667, 0.3333, 0.0675], ["N", 0.3333, 0.6667, 0.0675], ["N", 0.3333, 0.1667, 0.0675], ["N", 0.5, 0.5, 0.0675], ["N", 0.6667, 0.8333, 0.0675], ["N", 0.5, 0.0, 0.0675], ["N", 0.6667, 0.3333, 0.0675], ["N", 0.8333, 0.6667, 0.0675], ["N", 0.8333, 0.1667, 0.0675], ["Ga", 0.0, 0.5, 0.1082], ["Ga", 0.1667, 0.8333, 0.1082], ["Ga", 0.0, 0.0, 0.1082], ["Ga", 0.1667, 0.3333, 0.1082], ["Ga", 0.3333, 0.6667, 0.1082], ["Ga", 0.3333, 0.1667, 0.1082], ["Ga", 0.5, 0.5, 0.1082], ["Ga", 0.6667, 0.8333, 0.1082], ["Ga", 0.5, 0.0, 0.1082], ["Ga", 0.6667, 0.3333, 0.1082], ["Ga", 0.8333, 0.6667, 0.1082], ["Ga", 0.8333, 0.1667, 0.1082], ["N", 0.1667, 0.6667, 0.1216], ["N", 0.3333, 1.0, 0.1216], ["N", 0.1667, 0.1667, 0.1216], ["N", 0.3333, 0.5, 0.1216], ["N", 0.5, 0.8333, 0.1216], ["N", 0.5, 0.3333, 0.1216], ["N", 0.6667, 0.6667, 0.1216], ["N", 0.8333, 1.0, 0.1216], ["N", 0.6667, 0.1667, 0.1216], ["N", 0.8333, 0.5, 0.1216], ["N", 0.0, 0.8333, 0.1216], ["N", 1.0, 0.3333, 0.1216], ["Ga", 0.1667, 0.6667, 0.1624], ["Ga", 0.3333, 1.0, 0.1624], ["Ga", 0.1667, 0.1667, 0.1624], ["Ga", 0.3333, 0.5, 0.1624], ["Ga", 0.5, 0.8333, 0.1624], ["Ga", 0.5, 0.3333, 0.1624], ["Ga", 0.6667, 0.6667, 0.1624], ["Ga", 0.8333, 1.0, 0.1624], ["Ga", 0.6667, 0.1667, 0.1624], ["Ga", 0.8333, 0.5, 0.1624], ["Ga", 0.0, 0.8333, 0.1624], ["Ga", 1.0, 0.3333, 0.1624], ["N", 0.0, 0.5, 0.1757], ["N", 0.1667, 0.8333, 0.1757], ["N", 0.0, 0.0, 0.1757], ["N", 0.1667, 0.3333, 0.1757], ["N", 0.3333, 0.6667, 0.1757], ["N", 0.3333, 0.1667, 0.1757], ["N", 0.5, 0.5, 0.1757], ["N", 0.6667, 0.8333, 0.1757], ["N", 0.5, 0.0, 0.1757], ["N", 0.6667, 0.3333, 0.1757], ["N", 0.8333, 0.6667, 0.1757], ["N", 0.8333, 0.1667, 0.1757], ["Ga", 0.0, 0.5, 0.2165], ["Ga", 0.1667, 0.8333, 0.2165], ["Ga", 0.0, 0.0, 0.2165], ["Ga", 0.1667, 0.3333, 0.2165], ["Ga", 0.3333, 0.6667, 0.2165], ["Ga", 0.3333, 0.1667, 0.2165], ["Ga", 0.5, 0.5, 0.2165], ["Ga", 0.6667, 0.8333, 0.2165], ["Ga", 0.5, 0.0, 0.2165], ["Ga", 0.6667, 0.3333, 0.2165], ["Ga", 0.8333, 0.6667, 0.2165], ["Ga", 0.8333, 0.1667, 0.2165], ["N", 0.1667, 0.6667, 0.2298], ["N", 0.3333, 1.0, 0.2298], ["N", 0.1667, 0.1667, 0.2298], ["N", 0.3333, 0.5, 0.2298], ["N", 0.5, 0.8333, 0.2298], ["N", 0.5, 0.3333, 0.2298], ["N", 0.6667, 0.6667, 0.2298], ["N", 0.8333, 1.0, 0.2298], ["N", 0.6667, 0.1667, 0.2298], ["N", 0.8333, 0.5, 0.2298], ["N", 0.0, 0.8333, 0.2298], ["N", 1.0, 0.3333, 0.2298], ["H", 0.3333, 1.0, 0.2511], ["H", 0.1667, 0.1667, 0.2511], ["H", 0.3333, 0.5, 0.2511], ["H", 0.5, 0.8333, 0.2511], ["H", 0.6667, 0.6667, 0.2511], ["H", 0.6667, 0.1667, 0.2511], ["H", 0.8333, 0.5, 0.2511], ["H", 0.0, 0.8333, 0.2511], ["H", 1.0, 0.3333, 0.2511], ["O", 0.6908, 0.2836, 0.7183], ["O", 0.462, 0.135, 0.7516], ["Mg", 0.1712, 0.6723, 0.6404], ["O", 0.9932, 0.5278, 0.9625], ["O", 0.5124, 0.5169, 0.9622], ["Mg", 0.1156, 0.1197, 0.7878], ["Mg", 0.1676, 0.9852, 0.8367], ["B", 0.6003, 0.1945, 0.8978], ["Mg", 0.18, 0.6641, 0.9376], ["O", 0.693, 0.6766, 0.8232], ["Mg", 0.6933, 0.5534, 0.8516], ["Mg", 0.4269, 0.3869, 0.8168], ["Mg", 0.8298, 0.105, 0.7681], ["B", 0.0308, 0.274, 0.6898], ["Mg", 0.0205, 0.5236, 0.696], ["O", 0.5306, 0.4479, 0.7188], ["O", 0.7713, 0.7452, 0.7664], ["Mg", 0.5352, 0.6929, 0.8407], ["O", 0.6772, 0.347, 0.9634], ["O", 0.372, 0.3506, 0.6611], ["B", 0.3388, 0.6036, 0.8095], ["O", 0.0356, 0.9299, 0.8066], ["Mg", 0.414, 0.4758, 0.7477], ["O", 0.5662, 0.3693, 0.8392], ["Mg", 0.318, 0.647, 0.7138], ["O", 0.0734, 0.2337, 0.8182], ["Mg", 0.6573, 0.8068, 0.7443], ["B", 0.5334, 0.5342, 0.8992], ["O", 0.8645, 0.6606, 0.9634], ["O", 0.347, 0.187, 0.9611], ["B", 0.0081, 0.9496, 0.6532], ["O", 0.3547, 0.8456, 0.7125], ["O", 0.7457, 0.2555, 0.9009], ["O", 0.9967, 0.5124, 0.6234], ["Mg", 0.5922, 0.3473, 0.7462], ["O", 0.1516, 0.2317, 0.8648], ["Mg", 0.043, 0.3905, 0.8085], ["Mg", 0.8437, 0.004, 0.9409], ["Mg", 0.1684, 0.1663, 0.9457], ["Mg", 0.0243, 0.8595, 0.9432], ["O", 0.4498, 0.736, 0.8077], ["Mg", 0.2019, 0.6735, 0.7642], ["O", 0.6417, 0.628, 0.6583], ["Mg", 0.8294, 0.8461, 0.8021], ["Mg", 0.8811, 0.1262, 0.834], ["O", 0.5907, 0.1234, 0.8079], ["Mg", 0.6777, 0.5671, 0.7872], ["Mg", 0.6601, 0.1656, 0.6433], ["B", 0.4078, 0.3431, 0.6338], ["O", 0.0465, 0.1903, 0.9177], ["Mg", 0.6905, 0.0467, 0.8807], ["O", 0.8774, 0.3113, 0.8353], ["B", 0.365, 0.9443, 0.6337], ["O", 0.0223, 0.6872, 0.763], ["Mg", 0.0731, 0.3348, 0.7435], ["O", 0.2405, 0.3372, 0.7297], ["O", 0.1336, 0.983, 0.6619], ["O", 0.9926, 0.8918, 0.7144], ["O", 0.514, 0.0124, 0.9606], ["O", 0.8855, 0.8943, 0.6699], ["O", 0.7489, 0.7795, 0.71], ["O", 0.8278, 0.1638, 0.6253], ["B", 0.9406, 0.6055, 0.9502], ["O", 0.7758, 0.9963, 0.8041], ["O", 0.0042, 0.0033, 0.9631], ["O", 0.6872, 0.8021, 0.6239], ["O", 0.3715, 0.9451, 0.6614], ["O", 0.1052, 0.6912, 0.6758], ["O", 0.8451, 0.1781, 0.96], ["O", 0.212, 0.557, 0.7963], ["Mg", 0.3376, 0.5087, 0.9439], ["Mg", 0.3985, 0.9159, 0.8643], ["O", 0.3935, 0.4611, 0.9062], ["Mg", 0.462, 0.9446, 0.744], ["Mg", 0.7011, 0.6692, 0.9445], ["O", 0.2401, 0.0685, 0.768], ["O", 0.5193, 0.1922, 0.9189], ["Mg", 0.9309, 0.7197, 0.8915], ["O", 0.9957, 0.6631, 0.9248], ["B", 0.3286, 0.1069, 0.7448], ["O", 0.4724, 0.4666, 0.6194], ["O", 0.6716, 0.0329, 0.6728], ["O", 0.3567, 0.5152, 0.8282], ["O", 0.8082, 0.4001, 0.6762], ["Mg", 0.7884, 0.9864, 0.6466], ["O", 0.1479, 0.3117, 0.6228], ["Mg", 0.1282, 0.8661, 0.7784], ["O", 0.847, 0.0181, 0.8684], ["Mg", 0.3555, 0.3082, 0.7014], ["O", 0.3418, 0.9929, 0.8332], ["O", 0.1632, 0.493, 0.9193], ["O", 0.3161, 0.8679, 0.7746], ["O", 0.4371, 0.6717, 0.6816], ["O", 0.8071, 0.6631, 0.6234], ["Mg", 0.7569, 0.3024, 0.8001], ["O", 0.4619, 0.667, 0.7408], ["O", 0.1846, 0.3417, 0.9634], ["O", 0.3473, 0.2109, 0.6223], ["O", 0.2824, 0.8946, 0.8981], ["B", 0.8776, 0.8564, 0.6984], ["O", 0.2595, 0.1965, 0.8248], ["O", 0.0956, 0.9168, 0.8749], ["O", 0.9853, 0.0015, 0.6279], ["O", 0.1798, 0.0176, 0.9186], ["Mg", 0.0961, 0.1095, 0.7226], ["O", 0.2378, 0.8577, 0.6204], ["Mg", 0.5757, 0.6182, 0.6964], ["O", 0.1885, 0.8453, 0.9603], ["O", 0.3247, 0.6502, 0.6243], ["O", 0.6774, 0.3313, 0.6237], ["Mg", 0.4035, 0.0495, 0.791], ["Mg", 0.1935, 0.3675, 0.8947], ["O", 0.5885, 0.6345, 0.8777], ["Mg", 0.7339, 0.1313, 0.7092], ["Mg", 0.5782, 0.9368, 0.8138], ["B", 0.711, 0.6959, 0.6357], ["B", 0.1666, 0.2294, 0.8369], ["Mg", 0.0042, 0.3449, 0.6366], ["Mg", 0.4789, 0.8702, 0.6799], ["Mg", 0.0205, 0.0574, 0.888], ["Mg", 0.1768, 0.1855, 0.6475], ["Mg", 0.5375, 0.8573, 0.9465], ["Mg", 0.7195, 0.8371, 0.8887], ["O", 0.8626, 0.8307, 0.9141], ["O", 0.4924, 0.0201, 0.6201], ["Mg", 0.9142, 0.4845, 0.7548], ["Mg", 0.8861, 0.7132, 0.7382], ["O", 0.8525, 0.5279, 0.7183], ["O", 0.6885, 0.8296, 0.9625], ["O", 0.6669, 0.9981, 0.7429], ["O", 0.285, 0.1142, 0.7187], ["Mg", 0.3527, 0.0263, 0.941], ["Mg", 0.213, 0.8851, 0.6878], ["Mg", 0.0238, 0.3286, 0.9414], ["O", 0.8595, 0.5693, 0.8669], ["O", 0.742, 0.4359, 0.7763], ["Mg", 0.5109, 0.1787, 0.8394], ["O", 0.3551, 0.6877, 0.9589], ["Mg", 0.6821, 0.1931, 0.9453], ["Mg", 0.528, 0.3556, 0.9429], ["O", 0.1232, 0.534, 0.7334], ["O", 0.6286, 0.5195, 0.9149], ["O", 0.0793, 0.1841, 0.6836], ["O", 0.485, 0.4217, 0.779], ["Mg", 0.8217, 0.5014, 0.6415], ["B", 0.7732, 0.4018, 0.7034], ["Mg", 0.8436, 0.3925, 0.8683], ["O", 0.5543, 0.8791, 0.8563], ["Mg", 0.425, 0.5789, 0.6466], ["O", 0.0672, 0.3933, 0.675], ["O", 0.5505, 0.1142, 0.8741], ["O", 0.9202, 0.321, 0.7754], ["B", 0.1922, 0.9448, 0.8964], ["O", 0.0093, 0.1298, 0.7575], ["O", 0.6668, 0.944, 0.9152], ["O", 0.9386, 0.2425, 0.712]]}, "structure_after_r2scan": {"lattice_angstrom": [[9.567, 5.524, 0.0], [-9.567, 5.524, 0.0], [0.0, 0.0, 47.99]], "sites_fractional": [["Ga", 0.9962, 0.5, 0.5842], ["Ga", 0.1731, 0.838, 0.5812], ["Ga", 0.9993, 0.9975, 0.5873], ["Ga", 0.1659, 0.3322, 0.5861], ["Ga", 0.3275, 0.6618, 0.5863], ["Ga", 0.337, 0.171, 0.5839], ["Ga", 0.4954, 0.4934, 0.5827], ["Ga", 0.665, 0.822, 0.5861], ["Ga", 0.4987, 0.0018, 0.5833], ["Ga", 0.6675, 0.3336, 0.5864], ["Ga", 0.8335, 0.6658, 0.5821], ["Ga", 0.8289, 0.162, 0.5864], ["N", 0.165, 0.6656, 0.5705], ["N", 0.3367, 0.0069, 0.5694], ["N", 0.1637, 0.1635, 0.5724], ["N", 0.3298, 0.4977, 0.571], ["N", 0.5003, 0.8308, 0.5733], ["N", 0.5029, 0.3322, 0.5703], ["N", 0.6627, 0.6609, 0.5704], ["N", 0.8312, 0.9944, 0.5734], ["N", 0.6676, 0.1659, 0.5715], ["N", 0.8314, 0.499, 0.5704], ["N", 0.0023, 0.8363, 0.5716], ["N", 0.9967, 0.3296, 0.5724], ["Ga", 0.1665, 0.6656, 0.5304], ["Ga", 0.3344, 0.0019, 0.5296], ["Ga", 0.1659, 0.1662, 0.5313], ["Ga", 0.3321, 0.4996, 0.5307], ["Ga", 0.4999, 0.8324, 0.5315], ["Ga", 0.5011, 0.3331, 0.5303], ["Ga", 0.6656, 0.6659, 0.5301], ["Ga", 0.8332, 0.9995, 0.5317], ["Ga", 0.6674, 0.1674, 0.531], ["Ga", 0.8327, 0.499, 0.5304], ["Ga", 0.0004, 0.8347, 0.5305], ["Ga", 0.9996, 0.3326, 0.5314], ["N", 0.0, 0.5, 0.5172], ["N", 0.1667, 0.8333, 0.5172], ["N", 0.0, 0.0, 0.5172], ["N", 0.1667, 0.3333, 0.5172], ["N", 0.3333, 0.6667, 0.5172], ["N", 0.3333, 0.1667, 0.5172], ["N", 0.5, 0.5, 0.5172], ["N", 0.6667, 0.8333, 0.5172], ["N", 0.5, 0.0, 0.5172], ["N", 0.6667, 0.3333, 0.5172], ["N", 0.8333, 0.6667, 0.5172], ["N", 0.8333, 0.1667, 0.5172], ["Ga", 0.0, 0.5, 0.4764], ["Ga", 0.1667, 0.8333, 0.4764], ["Ga", 0.0, 0.0, 0.4764], ["Ga", 0.1667, 0.3333, 0.4764], ["Ga", 0.3333, 0.6667, 0.4764], ["Ga", 0.3333, 0.1667, 0.4764], ["Ga", 0.5, 0.5, 0.4764], ["Ga", 0.6667, 0.8333, 0.4764], ["Ga", 0.5, 0.0, 0.4764], ["Ga", 0.6667, 0.3333, 0.4764], ["Ga", 0.8333, 0.6667, 0.4764], ["Ga", 0.8333, 0.1667, 0.4764], ["N", 0.1667, 0.6667, 0.4631], ["N", 0.3333, 1.0, 0.4631], ["N", 0.1667, 0.1667, 0.4631], ["N", 0.3333, 0.5, 0.4631], ["N", 0.5, 0.8333, 0.4631], ["N", 0.5, 0.3333, 0.4631], ["N", 0.6667, 0.6667, 0.4631], ["N", 0.8333, 1.0, 0.4631], ["N", 0.6667, 0.1667, 0.4631], ["N", 0.8333, 0.5, 0.4631], ["N", 0.0, 0.8333, 0.4631], ["N", 1.0, 0.3333, 0.4631], ["Ga", 0.1667, 0.6667, 0.4223], ["Ga", 0.3333, 1.0, 0.4223], ["Ga", 0.1667, 0.1667, 0.4223], ["Ga", 0.3333, 0.5, 0.4223], ["Ga", 0.5, 0.8333, 0.4223], ["Ga", 0.5, 0.3333, 0.4223], ["Ga", 0.6667, 0.6667, 0.4223], ["Ga", 0.8333, 1.0, 0.4223], ["Ga", 0.6667, 0.1667, 0.4223], ["Ga", 0.8333, 0.5, 0.4223], ["Ga", 0.0, 0.8333, 0.4223], ["Ga", 1.0, 0.3333, 0.4223], ["N", 0.0, 0.5, 0.409], ["N", 0.1667, 0.8333, 0.409], ["N", 0.0, 0.0, 0.409], ["N", 0.1667, 0.3333, 0.409], ["N", 0.3333, 0.6667, 0.409], ["N", 0.3333, 0.1667, 0.409], ["N", 0.5, 0.5, 0.409], ["N", 0.6667, 0.8333, 0.409], ["N", 0.5, 0.0, 0.409], ["N", 0.6667, 0.3333, 0.409], ["N", 0.8333, 0.6667, 0.409], ["N", 0.8333, 0.1667, 0.409], ["Ga", 0.0, 0.5, 0.3682], ["Ga", 0.1667, 0.8333, 0.3682], ["Ga", 0.0, 0.0, 0.3682], ["Ga", 0.1667, 0.3333, 0.3682], ["Ga", 0.3333, 0.6667, 0.3682], ["Ga", 0.3333, 0.1667, 0.3682], ["Ga", 0.5, 0.5, 0.3682], ["Ga", 0.6667, 0.8333, 0.3682], ["Ga", 0.5, 0.0, 0.3682], ["Ga", 0.6667, 0.3333, 0.3682], ["Ga", 0.8333, 0.6667, 0.3682], ["Ga", 0.8333, 0.1667, 0.3682], ["N", 0.1667, 0.6667, 0.3548], ["N", 0.3333, 1.0, 0.3548], ["N", 0.1667, 0.1667, 0.3548], ["N", 0.3333, 0.5, 0.3548], ["N", 0.5, 0.8333, 0.3548], ["N", 0.5, 0.3333, 0.3548], ["N", 0.6667, 0.6667, 0.3548], ["N", 0.8333, 1.0, 0.3548], ["N", 0.6667, 0.1667, 0.3548], ["N", 0.8333, 0.5, 0.3548], ["N", 0.0, 0.8333, 0.3548], ["N", 1.0, 0.3333, 0.3548], ["H", 0.3333, 1.0, 0.3336], ["H", 0.1667, 0.1667, 0.3336], ["H", 0.3333, 0.5, 0.3336], ["H", 0.5, 0.8333, 0.3336], ["H", 0.6667, 0.6667, 0.3336], ["H", 0.6667, 0.1667, 0.3336], ["H", 0.8333, 0.5, 0.3336], ["H", 0.0, 0.8333, 0.3336], ["H", 1.0, 0.3333, 0.3336], ["Ga", 0.9981, 0.5031, 0.0016], ["Ga", 0.1712, 0.8368, 0.9986], ["Ga", 0.9991, 0.0007, 0.0009], ["Ga", 0.1689, 0.335, 0.001], ["Ga", 0.335, 0.6704, 0.9983], ["Ga", 0.3349, 0.1715, 0.9994], ["Ga", 0.4999, 0.5022, 0.9999], ["Ga", 0.6706, 0.8335, 0.0007], ["Ga", 0.5009, 0.0041, 0.9994], ["Ga", 0.6663, 0.3359, 1.0], ["Ga", 0.8366, 0.6652, 0.0032], ["Ga", 0.833, 0.1684, 0.9986], ["N", 0.1689, 0.669, 0.0126], ["N", 0.3349, 0.0035, 0.0128], ["N", 0.1669, 0.1673, 0.0138], ["N", 0.3345, 0.5052, 0.0132], ["N", 0.5016, 0.8355, 0.0124], ["N", 0.4998, 0.3362, 0.0137], ["N", 0.6697, 0.6668, 0.0138], ["N", 0.8338, 0.0036, 0.0135], ["N", 0.668, 0.1684, 0.013], ["N", 0.8327, 0.4987, 0.015], ["N", 0.0034, 0.8347, 0.0134], ["N", 0.9997, 0.3357, 0.0126], ["Ga", 0.1678, 0.6676, 0.0537], ["Ga", 0.3336, 0.0007, 0.0536], ["Ga", 0.1673, 0.1667, 0.0541], ["Ga", 0.3337, 0.5012, 0.0539], ["Ga", 0.4998, 0.8337, 0.0535], ["Ga", 0.4998, 0.3336, 0.054], ["Ga", 0.6665, 0.6664, 0.0544], ["Ga", 0.8334, 0.0009, 0.054], ["Ga", 0.6669, 0.1667, 0.0537], ["Ga", 0.8327, 0.499, 0.055], ["Ga", 0.0014, 0.8341, 0.0542], ["Ga", 0.9995, 0.3331, 0.0538], ["N", 0.0, 0.5, 0.0675], ["N", 0.1667, 0.8333, 0.0675], ["N", 0.0, 0.0, 0.0675], ["N", 0.1667, 0.3333, 0.0675], ["N", 0.3333, 0.6667, 0.0675], ["N", 0.3333, 0.1667, 0.0675], ["N", 0.5, 0.5, 0.0675], ["N", 0.6667, 0.8333, 0.0675], ["N", 0.5, 0.0, 0.0675], ["N", 0.6667, 0.3333, 0.0675], ["N", 0.8333, 0.6667, 0.0675], ["N", 0.8333, 0.1667, 0.0675], ["Ga", 0.0, 0.5, 0.1082], ["Ga", 0.1667, 0.8333, 0.1082], ["Ga", 0.0, 0.0, 0.1082], ["Ga", 0.1667, 0.3333, 0.1082], ["Ga", 0.3333, 0.6667, 0.1082], ["Ga", 0.3333, 0.1667, 0.1082], ["Ga", 0.5, 0.5, 0.1082], ["Ga", 0.6667, 0.8333, 0.1082], ["Ga", 0.5, 0.0, 0.1082], ["Ga", 0.6667, 0.3333, 0.1082], ["Ga", 0.8333, 0.6667, 0.1082], ["Ga", 0.8333, 0.1667, 0.1082], ["N", 0.1667, 0.6667, 0.1216], ["N", 0.3333, 1.0, 0.1216], ["N", 0.1667, 0.1667, 0.1216], ["N", 0.3333, 0.5, 0.1216], ["N", 0.5, 0.8333, 0.1216], ["N", 0.5, 0.3333, 0.1216], ["N", 0.6667, 0.6667, 0.1216], ["N", 0.8333, 1.0, 0.1216], ["N", 0.6667, 0.1667, 0.1216], ["N", 0.8333, 0.5, 0.1216], ["N", 0.0, 0.8333, 0.1216], ["N", 1.0, 0.3333, 0.1216], ["Ga", 0.1667, 0.6667, 0.1624], ["Ga", 0.3333, 1.0, 0.1624], ["Ga", 0.1667, 0.1667, 0.1624], ["Ga", 0.3333, 0.5, 0.1624], ["Ga", 0.5, 0.8333, 0.1624], ["Ga", 0.5, 0.3333, 0.1624], ["Ga", 0.6667, 0.6667, 0.1624], ["Ga", 0.8333, 1.0, 0.1624], ["Ga", 0.6667, 0.1667, 0.1624], ["Ga", 0.8333, 0.5, 0.1624], ["Ga", 0.0, 0.8333, 0.1624], ["Ga", 1.0, 0.3333, 0.1624], ["N", 0.0, 0.5, 0.1757], ["N", 0.1667, 0.8333, 0.1757], ["N", 0.0, 0.0, 0.1757], ["N", 0.1667, 0.3333, 0.1757], ["N", 0.3333, 0.6667, 0.1757], ["N", 0.3333, 0.1667, 0.1757], ["N", 0.5, 0.5, 0.1757], ["N", 0.6667, 0.8333, 0.1757], ["N", 0.5, 0.0, 0.1757], ["N", 0.6667, 0.3333, 0.1757], ["N", 0.8333, 0.6667, 0.1757], ["N", 0.8333, 0.1667, 0.1757], ["Ga", 0.0, 0.5, 0.2165], ["Ga", 0.1667, 0.8333, 0.2165], ["Ga", 0.0, 0.0, 0.2165], ["Ga", 0.1667, 0.3333, 0.2165], ["Ga", 0.3333, 0.6667, 0.2165], ["Ga", 0.3333, 0.1667, 0.2165], ["Ga", 0.5, 0.5, 0.2165], ["Ga", 0.6667, 0.8333, 0.2165], ["Ga", 0.5, 0.0, 0.2165], ["Ga", 0.6667, 0.3333, 0.2165], ["Ga", 0.8333, 0.6667, 0.2165], ["Ga", 0.8333, 0.1667, 0.2165], ["N", 0.1667, 0.6667, 0.2298], ["N", 0.3333, 1.0, 0.2298], ["N", 0.1667, 0.1667, 0.2298], ["N", 0.3333, 0.5, 0.2298], ["N", 0.5, 0.8333, 0.2298], ["N", 0.5, 0.3333, 0.2298], ["N", 0.6667, 0.6667, 0.2298], ["N", 0.8333, 1.0, 0.2298], ["N", 0.6667, 0.1667, 0.2298], ["N", 0.8333, 0.5, 0.2298], ["N", 0.0, 0.8333, 0.2298], ["N", 1.0, 0.3333, 0.2298], ["H", 0.3333, 1.0, 0.2511], ["H", 0.1667, 0.1667, 0.2511], ["H", 0.3333, 0.5, 0.2511], ["H", 0.5, 0.8333, 0.2511], ["H", 0.6667, 0.6667, 0.2511], ["H", 0.6667, 0.1667, 0.2511], ["H", 0.8333, 0.5, 0.2511], ["H", 0.0, 0.8333, 0.2511], ["H", 1.0, 0.3333, 0.2511], ["O", 0.6618, 0.2528, 0.7168], ["O", 0.4323, 0.1327, 0.7523], ["Mg", 0.1495, 0.6723, 0.6387], ["O", 0.984, 0.5235, 0.9623], ["O", 0.5007, 0.5108, 0.9617], ["Mg", 0.0856, 0.0916, 0.7875], ["Mg", 0.1383, 0.9584, 0.8359], ["B", 0.5738, 0.176, 0.8965], ["Mg", 0.1669, 0.6578, 0.9359], ["O", 0.6617, 0.6517, 0.8221], ["Mg", 0.6653, 0.5309, 0.8506], ["Mg", 0.3956, 0.3633, 0.8166], ["Mg", 0.8041, 0.0778, 0.7669], ["B", 0.0253, 0.2627, 0.6893], ["Mg", 0.9913, 0.5051, 0.6949], ["O", 0.5062, 0.4364, 0.7183], ["O", 0.7402, 0.7165, 0.7644], ["Mg", 0.5045, 0.6683, 0.8404], ["O", 0.665, 0.3388, 0.9624], ["O", 0.3658, 0.341, 0.6616], ["B", 0.3043, 0.5779, 0.81], ["O", 0.0026, 0.9008, 0.8063], ["Mg", 0.4031, 0.481, 0.7481], ["O", 0.54, 0.3452, 0.8377], ["Mg", 0.2801, 0.582, 0.7128], ["O", 0.0419, 0.2063, 0.817], ["Mg", 0.636, 0.7811, 0.7412], ["B", 0.5163, 0.5187, 0.8991], ["O", 0.8527, 0.6544, 0.9633], ["O", 0.3339, 0.1794, 0.9608], ["B", 0.9999, 0.9415, 0.6532], ["O", 0.3083, 0.7878, 0.7095], ["O", 0.7199, 0.2357, 0.8989], ["O", 0.9863, 0.5015, 0.6224], ["Mg", 0.5654, 0.3274, 0.7434], ["O", 0.1252, 0.2189, 0.8639], ["Mg", 0.0101, 0.3618, 0.8071], ["Mg", 0.8297, 0.9949, 0.94], ["Mg", 0.1552, 0.157, 0.9448], ["Mg", 0.0095, 0.8502, 0.9427], ["O", 0.4143, 0.7112, 0.8084], ["Mg", 0.1637, 0.6404, 0.7628], ["O", 0.6826, 0.6068, 0.6573], ["Mg", 0.7981, 0.8179, 0.8008], ["Mg", 0.8499, 0.1006, 0.8326], ["O", 0.5605, 0.0943, 0.8067], ["Mg", 0.6478, 0.5398, 0.7867], ["Mg", 0.6563, 0.1704, 0.6451], ["B", 0.4065, 0.339, 0.6345], ["O", 0.0295, 0.1779, 0.9172], ["Mg", 0.6656, 0.0303, 0.8798], ["O", 0.8441, 0.2853, 0.8336], ["B", 0.3469, 0.9252, 0.6327], ["O", 0.9877, 0.6587, 0.7626], ["Mg", 0.0442, 0.3134, 0.7425], ["O", 0.231, 0.382, 0.7266], ["O", 0.1214, 0.9679, 0.6633], ["O", 0.954, 0.8564, 0.7133], ["O", 0.5022, 0.0063, 0.9603], ["O", 0.8734, 0.8894, 0.6686], ["O", 0.7121, 0.7604, 0.7051], ["O", 0.8194, 0.1546, 0.6258], ["B", 0.9281, 0.5982, 0.9501], ["O", 0.7475, 0.9692, 0.8026], ["O", 0.9919, 0.9955, 0.9627], ["O", 0.6841, 0.7859, 0.625], ["O", 0.3348, 0.8857, 0.6594], ["O", 0.0393, 0.6595, 0.6708], ["O", 0.8323, 0.1714, 0.9593], ["O", 0.1792, 0.5298, 0.7957], ["Mg", 0.3235, 0.5, 0.9434], ["Mg", 0.3706, 0.8911, 0.8635], ["O", 0.3768, 0.4415, 0.9064], ["Mg", 0.4251, 0.8519, 0.7428], ["Mg", 0.6885, 0.6629, 0.944], ["O", 0.2048, 0.0345, 0.7682], ["O", 0.4984, 0.1795, 0.9182], ["Mg", 0.9024, 0.6991, 0.8914], ["O", 0.9794, 0.6537, 0.9244], ["B", 0.2988, 0.097, 0.7461], ["O", 0.4632, 0.4647, 0.6207], ["O", 0.6419, 0.0058, 0.6718], ["O", 0.3226, 0.4899, 0.8289], ["O", 0.7844, 0.3637, 0.6748], ["Mg", 0.7664, 0.9707, 0.6471], ["O", 0.1563, 0.3258, 0.6246], ["Mg", 0.0991, 0.8362, 0.7786], ["O", 0.8236, 0.0013, 0.8678], ["Mg", 0.3173, 0.302, 0.7024], ["O", 0.3103, 0.9615, 0.8317], ["O", 0.1512, 0.484, 0.9185], ["O", 0.2863, 0.8357, 0.7715], ["O", 0.4081, 0.6229, 0.6792], ["O", 0.8286, 0.6752, 0.6201], ["Mg", 0.7222, 0.2739, 0.7978], ["O", 0.4319, 0.6706, 0.7429], ["O", 0.1721, 0.3332, 0.9629], ["O", 0.3448, 0.2075, 0.6223], ["O", 0.256, 0.8701, 0.8977], ["B", 0.8455, 0.8308, 0.696], ["O", 0.2287, 0.1709, 0.8246], ["O", 0.0716, 0.8986, 0.875], ["O", 0.9914, 0.0041, 0.6278], ["O", 0.1646, 0.0049, 0.918], ["Mg", 0.0537, 0.0647, 0.7205], ["O", 0.2211, 0.8563, 0.6181], ["Mg", 0.5599, 0.5801, 0.6885], ["O", 0.1758, 0.8387, 0.96], ["O", 0.2999, 0.6421, 0.6236], ["O", 0.6762, 0.3355, 0.6238], ["Mg", 0.3796, 0.0195, 0.7872], ["Mg", 0.1784, 0.356, 0.8936], ["O", 0.5656, 0.6162, 0.8771], ["Mg", 0.7068, 0.1015, 0.7083], ["Mg", 0.5501, 0.9105, 0.8133], ["B", 0.7259, 0.6883, 0.6348], ["B", 0.1375, 0.2082, 0.8361], ["Mg", 0.9914, 0.3377, 0.6369], ["Mg", 0.4507, 0.8246, 0.6786], ["Mg", 0.9992, 0.0448, 0.8871], ["Mg", 0.1741, 0.1732, 0.6471], ["Mg", 0.5245, 0.8501, 0.9467], ["Mg", 0.6956, 0.8219, 0.888], ["O", 0.8407, 0.8175, 0.9142], ["O", 0.4774, 0.0163, 0.6215], ["Mg", 0.8826, 0.4552, 0.7532], ["Mg", 0.8559, 0.6807, 0.7375], ["O", 0.8174, 0.4981, 0.7161], ["O", 0.6772, 0.8243, 0.9624], ["O", 0.6443, 0.9683, 0.7409], ["O", 0.2532, 0.1184, 0.7212], ["Mg", 0.3367, 0.0173, 0.9408], ["Mg", 0.1801, 0.8418, 0.6863], ["Mg", 0.0119, 0.3196, 0.9407], ["O", 0.8322, 0.5498, 0.8662], ["O", 0.7101, 0.4101, 0.7741], ["Mg", 0.4766, 0.1506, 0.8375], ["O", 0.3422, 0.6801, 0.9584], ["Mg", 0.6676, 0.1844, 0.9439], ["Mg", 0.5134, 0.3466, 0.9423], ["O", 0.0714, 0.5023, 0.7325], ["O", 0.6157, 0.51, 0.9146], ["O", 0.0892, 0.1843, 0.6841], ["O", 0.4525, 0.41, 0.7792], ["Mg", 0.8199, 0.5131, 0.645], ["B", 0.745, 0.3693, 0.7018], ["Mg", 0.8114, 0.3706, 0.8658], ["O", 0.5311, 0.8584, 0.8562], ["Mg", 0.3264, 0.5084, 0.6454], ["O", 0.0633, 0.3863, 0.6753], ["O", 0.5198, 0.0933, 0.8733], ["O", 0.8867, 0.2903, 0.7738], ["B", 0.1701, 0.926, 0.8961], ["O", 0.9921, 0.1145, 0.7555], ["O", 0.6476, 0.932, 0.9148], ["O", 0.9177, 0.2116, 0.7085]]}, "definitions": "The barrier for holes is the channel's valence edge less the insulator's, and that for electrons is the insulator's conduction edge less the channel's. By our own rule, the glass's valence edge passes over one filled level for every 20 anions, which in oxides usually puts it 0.2 to 0.7 eV under the highest, and with nitrogen can put it further. Its conduction edge passes over up to as many empty levels that are spread over fewer than ten atoms.", "run_times": ["r²SCAN and HSE06 on the channel's crystal (4 atoms): 11 s on 16 vCPUs (Intel Xeon).", "melt, quench and vibrations of the glass with PET-MAD, 6 runs (126 atoms): 6,034 to 6,308 s each on 4 vCPUs (AMD EPYC).", "r²SCAN relaxation of the glass in the DFT code, 6 runs (126 atoms): 166 to 426 s each on 16 vCPUs (AMD EPYC).", "levels of the glass in the DFT code, once with HSE06 and twice with dielectric-dependent PBE0, 6 runs (126 atoms): 263 to 606 s each on 16 vCPUs (AMD EPYC, Intel Xeon).", "melt and quench of the insulator on the channel with PET-MAD, 10 runs (324 atoms): 1,649 to 8,373 s each on 16 vCPUs (AMD EPYC).", "r²SCAN relaxation of the stack in the DFT code, 10 runs (414 atoms): 363 to 1,148 s each on 16 vCPUs (AMD EPYC, Intel Xeon)."]}